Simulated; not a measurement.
{"property": "binding of a point defect to a dislocation", "host": "Si", "host_structure": "diamond-cubic", "dislocation": "perfect screw dislocation", "burgers_vector": "1/2⟨110⟩, 3.85 Å long", "line": "⟨110⟩", "form": "glide set, reconstructed with a double period, which in r²SCAN lies 0.08 eV/Å above the lowest form found", "defect": "Zn in place of Si", "series": ["Substitutes for Si, and its vacancy, at the perfect screw dislocation (glide set) in Si, by defect", "Zn in place of Si at the dislocations of Si, by dislocation", "Substitutional Zn at the perfect screw dislocation (glide set) in diamond-cubic elements, by host"], "definition": "The defect's energy in the perfect crystal less that at its best place found at the core, each over the same cell without it, so that a positive value means attraction. The defect is defined by the atoms added and removed, and may take any shape. The main value has the Fermi level at the middle of each method's own gap, and on each side the charge that HSE06 makes stable there, among those found. The cores' own bands keep their filling.", "cell": "A periodic cell of 576 atoms, 15.4 Å long along the line, has two straight dislocations of opposite sign. Each lies 19 Å from the nearest other, and the cell was strained to cancel its mean stress, except along the line. They were begun undissociated, and the cell is too small for widely split partials. One dislocation takes the defect.", "method": "Plane-wave PAW DFT in our DFT code, at 0 K, with no vibrations or spin–orbit coupling. Every run has a cutoff of 330 eV (the middle of its fade, and below the program's default for many elements) and Gaussian smearing of 0.01 eV. r²SCAN relaxed the structures, at its own lattice. The values in HSE06 and a dielectric-dependent r²SCAN hybrid (8.5% exact exchange, which is 1/ε∞ in r²SCAN) are single points on those. Each supercell's energy follows our DFT code's search for lower electronic states, magnetic ones included. The reference is a perfect supercell of 576 atoms with the same length along the line. Forces are under 0.02 eV/Å, at the k-point (¼, ¼, ¼). Charged cells have Kumagai and Oba's correction, with r²SCAN's static permittivity (a mean of 11.7), and the two cells are aligned by the potential at the atoms farthest from the cores. A charge counts only where our own test finds its carriers bound to the defect, and not spread through the cell or along a core. A carrier that only a hybrid's own relaxation would trap is missed.", "search": "At the core the learned potential PET-MAD made 63 relaxations, from unlike sites and from random leaps. At each charge of the main search another learned potential relaxed 43 starts. DFT relaxed 16 structures: the lowest of those and some sites picked for their strain or bonding, and at other charges its own lowest and some with a bond opened. The perfect crystal was searched likewise, with 9 in DFT.", "known_errors": "This kind of calculation missed its small check against measurements. In Si, r²SCAN binds neutral O 44% and neutral B 90% more strongly than measured, and neutral Au 53% more weakly, though measurements average over sites. A weaker check of sites, mostly against images of nitride alloys, passed with 9 of 10: in eight cases in GaN, AlN and diamond (four from one experiment) r²SCAN puts the solute on the observed side of the core, as its size alone would, and in GaN it picks the dislocation that gathers more Al, but not the one that gathers more Mg. Binding energies in other hosts, and the charge levels, are unchecked. In 15 repeats, a cell with 1.8 times the atoms changed r²SCAN's binding by 0.025 eV (3%) on average, and by up to 0.08 eV (20%) for a charged dopant in GaAs. In 5, a longer line changed it by 0.016 eV (1%) on average. In 29 random cases, two searches from different seeds, one twice as wide and neither with exchanges of atoms, gave main values within 0.05 eV in 25. For a vacancy and an interstitial in SiC they differed by 0.6 and 0.7 eV (19 and 66%). In 6 cases the energy at some charge differed by over 0.1 eV, so the other charges and the levels are less sure. On 67 bindings in 14 semiconductors, r²SCAN in VASP differed by 0.024 eV (2%) on average, and at most by 0.18 eV (43%), for Cu in InP. That leaves out five in which VASP ended in another spin state, and those in which it gave no value. In 58 tests of r²SCAN, PBEsol and RPBE on small cells, these settings gave forces within 0.5% of those at 600 eV with the default cores.", "charge": {"at_the_core": 0, "in_the_perfect_crystal": -1}, "binding_energy_eV": {"r²SCAN": 0.87, "HSE06": 0.94, "dielectric-dependent r²SCAN hybrid": 0.88}, "agreement": "All find attraction. They span 0.07 eV, or 8% of their mean size.", "by_charge": {"+2": {"r²SCAN at the core": "leaves holes in a band", "r²SCAN in the perfect crystal": "4 Si at 2.35–2.40 Å, 0.0 μB, and metastable, as freeing carriers to a band gains 0.10 eV"}, "+1": {"r²SCAN at the core": "not calculated", "r²SCAN in the perfect crystal": "4 Si at 2.36–2.42 Å, 1.0 μB"}, "0": {"r²SCAN at the core": "4 Si at 2.42–2.48 Å, 0.0 μB", "r²SCAN in the perfect crystal": "4 Si at 2.36–2.39 Å, 0.0 μB", "binding_eV": {"r²SCAN": 1.1, "HSE06": 1.29}}, "−1": {"r²SCAN at the core": "4 Si at 2.39–2.46 Å, 1.0 μB", "r²SCAN in the perfect crystal": "4 Si at 2.34–2.45 Å, 1.0 μB", "binding_eV": {"r²SCAN": 0.82, "HSE06": 0.88}}, "−2": {"r²SCAN at the core": "4 Si at 2.33–2.49 Å, 0.0 μB, but not stable while the clean core is neutral, so the core itself may hold these carriers", "r²SCAN in the perfect crystal": "4 Si at 2.33–2.34 Å, 0.0 μB"}}, "charge_levels": {"about": "Transitions between the charges that count, in eV above the perfect crystal's valence edge, so with no shallow, hydrogen-like ones. HSE06 has only the charges that r²SCAN makes stable in or near its gap, at the core or in the crystal. The core's are given only within the window in which the clean core stays neutral, as judged by the clean array's bands and by opening a bond to trap two carriers.", "r²SCAN": {"crystal's_gap": 0.77, "in_the_perfect_crystal": {"+1/0": 0.01, "0/−1": 0.16, "−1/−2": 0.45}, "window": [0.21, 0.57], "at_the_core": {"0/−1": 0.44}, "binding_eV_with_the_Fermi_level_at_the_window's_ends": [1.05, 0.7]}, "HSE06": {"crystal's_gap": 1.15, "in_the_perfect_crystal": {"+1/0": 0.04, "0/−1": 0.23, "−1/−2": 0.65}, "window": [0.22, 0.95], "at_the_core": {"0/−1": 0.64}, "binding_eV_with_the_Fermi_level_at_the_window's_ends": [1.29, 0.59]}}, "by_place": {"about": "r²SCAN's binding at each unlike place that it relaxed, with the charge 0 there and in the perfect crystal.", "columns": ["x from the core's middle (Å)", "y", "the clean site's volume (% over the crystal's)", "nearest atoms", "binding (eV)"], "rows": [[-2.8, -0.3, 4.8, "4 Si at 2.42–2.48 Å", 1.1], [0.7, -2.7, 4.9, "4 Si at 2.41–2.50 Å", 1.09], [0.7, -0.6, 4.7, "4 Si at 2.33–2.62 Å", 0.8], [0.7, -0.6, 4.5, "4 Si at 2.39–2.49 Å", 0.77], [-4.2, 0.3, -3.7, "4 Si at 2.28–2.50 Å", 0.53], [-9.3, -9.8, 0.1, "4 Si at 2.34–2.40 Å", 0.15, "between the dislocations"]]}, "structures_in_r²SCAN": {"about": "Of the main states. Atoms are given in Å from the guest, with z along the line, and at the core y normal to {111}. The crystal's nearest neighbours are 2.36 Å apart. A Löwdin charge depends on its basis, and suits only a comparison of the two places.", "clean_core": {"period_ang": 7.7, "in_7.70_ang_of_line": {"rings_of_3_4_5_or_7_atoms": {"5": 4, "7": 8}, "atoms_without_their_four_usual_neighbours": {}}, "shortest_and_longest_bonds_ang": {"Si–Si": [2.29, 2.52]}, "least_and_greatest_bond_angle_deg": [92, 126]}, "at_the_core": {"ang_from_the_core's_middle": 2.8, "clean_site's_Voronoi_volume_percent_over_the_crystal's": 4.8, "clean_site's_neighbours": {"Si": 4}, "electron's_potential_energy_at_the_clean_site_over_the_far_atoms'_eV": -0.12, "nearest_atoms": "4 Si at 2.42–2.48 Å", "ang_off_its_site": 0.08, "host_atoms_that_moved_over_0.3_bonds": 0, "Lowdin_charge_e": 1.21, "moment_added_to_the_cell_muB": 0.0, "atoms": ["Zn 0.00 0.00 0.00", "Si -1.29 0.92 -1.83", "Si 2.03 0.85 -1.03", "Si -1.24 0.62 2.00", "Si 0.07 -2.32 0.89", "Si 1.18 -3.06 -1.00", "Si 3.55 -0.19 0.43", "Si -0.16 0.02 -3.65", "Si -1.24 3.01 1.66", "Si 2.07 3.15 -0.64", "Si -3.43 0.00 -1.71", "Si -2.16 -3.11 0.63", "Si 0.03 -2.30 -3.08", "Si -0.19 -0.07 4.04", "Si -3.46 -0.06 2.13", "Si 1.99 0.89 -3.48", "Si -1.28 3.22 -2.20", "Si 0.98 3.79 1.42", "Si 3.43 -2.42 -0.43"]}, "in_the_perfect_crystal": {"nearest_atoms": "4 Si at 2.34–2.45 Å", "ang_off_its_site": 0.08, "host_atoms_that_moved_over_0.3_bonds": 0, "Lowdin_charge_e": 1.25, "moment_added_to_the_cell_muB": 1.0, "guest's_Hirshfeld_moment_muB": 0.12, "charge_correction_eV": 0.07, "atoms": ["Zn 0.00 0.00 0.00", "Si 1.17 -0.82 1.84", "Si -2.18 -0.83 -0.11", "Si 0.07 2.34 -0.12", "Si 1.15 -0.79 -2.01", "Si -1.05 3.11 1.81", "Si -3.29 -0.04 1.82", "Si 0.06 -0.04 3.77", "Si 1.16 -3.16 1.90", "Si -2.22 -3.16 -0.06", "Si 3.37 -0.03 1.89", "Si -3.32 -0.03 -1.98", "Si 1.13 -3.14 -1.97", "Si 2.25 3.16 -0.07", "Si -1.07 3.15 -1.99", "Si 3.36 -0.01 -1.97", "Si 0.03 -0.01 -3.90"]}}, "run_times": ["r²SCAN relaxation of the host alone in the dipole's cell, with a search for lower electronic states, in our DFT code (576 atoms): 301 s on 32 vCPUs (AMD EPYC).", "a search of a defect's sites and shapes, with the learned potential PET-MAD, 2 runs (576 atoms): 184 to 262 s each on 16 vCPUs (AMD EPYC).", "r²SCAN relaxation of the defect in the dipole's cell, with a search for lower electronic states, in our DFT code, 16 runs (576 atoms): 33 to 94 s each on one H100.", "relaxations with a learned potential, and not DFT, 9 runs (576 atoms): 4 to 10 s each on one shared H100.", "HSE06 single point of the defect in the dipole's cell, with a search for lower electronic states, in our DFT code, 3 runs (576 atoms): 51 to 62 s each on one H100.", "HSE06 single point of the host alone in the dipole's cell, with a search for lower electronic states, in our DFT code (576 atoms): 44 s on one H200.", "r²SCAN relaxation of carriers that the clean core traps, in the dipole's cell, with a search for lower electronic states, in our DFT code, 2 runs (576 atoms): 362 to 719 s each on 32 vCPUs (AMD EPYC).", "dielectric-dependent r²SCAN hybrid single point of the defect in the dipole's cell, with a search for lower electronic states, in our DFT code (576 atoms): 67 s on one H100.", "dielectric-dependent r²SCAN hybrid single point of the host alone in the dipole's cell, with a search for lower electronic states, in our DFT code (576 atoms): 59 s on one H200.", "r²SCAN relaxation of the host alone in the perfect supercell, with a search for lower electronic states, in our DFT code (576 atoms): 321 s on 32 vCPUs (AMD EPYC).", "r²SCAN relaxation of the defect in the perfect supercell, with a search for lower electronic states, in our DFT code, 9 runs (576 atoms): 27 to 103 s each on one H100.", "HSE06 single point of the defect in the perfect supercell, with a search for lower electronic states, in our DFT code, 5 runs (576 atoms): 48 to 642 s each on one H100.", "HSE06 single point of the host alone in the perfect supercell, with a search for lower electronic states, in our DFT code (576 atoms): 47 s on one H100.", "dielectric-dependent r²SCAN hybrid single point of the defect in the perfect supercell, with a search for lower electronic states, in our DFT code (576 atoms): 71 s on one H100.", "dielectric-dependent r²SCAN hybrid single point of the host alone in the perfect supercell, with a search for lower electronic states, in our DFT code (576 atoms): 56 s on one H200."]}